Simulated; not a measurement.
{"formula": "Sm6IrBr10", "space_group": "P-1", "property": "relaxed structure and formation energy", "method": {"name": "r²SCAN+rVV10", "program": "our DFT code", "known_error": "On compounds with a large volume per atom in our tests, it missed measured formation enthalpies by 0.06 eV per atom and volumes by 1.7% on average. Its competing phases and elements may have used any of our builds. Put on one zero, their energies agreed within 0.13 meV per atom in nine of ten, but about one magnetic run in fifty ended in another state."}, "notes": ["A learned potential took the relaxation's first steps, and DFT finished it. No distortion of lower symmetry was looked for, except any that an order of spins or orbitals brings, so the crystal may be unstable against one.", "The values with spin–orbit coupling rest on a further run, with no atom moved and the spins started along c. All the others leave it out.", "A label such as Sm1 counts that element's sites, in the structure's order.", "Our list of phases has no other structure of this formula, so none was compared.", "Sm is calculated as trivalent, with its 4f electrons held in the core, so their moment and levels are left out. Its PAW file is pslibrary's, regenerated with an added f projector that was set by agreement with VASP.", "Its gap is called direct or indirect in the zone of the magnetic cell, which is twice as large as the crystal's primitive cell and folds its bands.", "Its values with spin–orbit coupling are our DFT code's without it, plus the changes that VASP finds in r²SCAN, since our DFT code can't add it with our PAW files that hold 4f electrons in the core.", "r²SCAN+rVV10 can choose the wrong magnetic order, or give one to a crystal that really has none."], "caution": "Some of these results are doubtful; see the notes after them.", "structure": {"cell": {"a": 7.397, "b": 9.174, "c": 9.279, "alpha": 109.39, "beta": 97.36, "gamma": 106.77}, "sites": [["Sm", "2i", 0.0233, 0.6978, 0.9043], ["Sm", "2i", 0.1266, 0.044, 0.7448], ["Sm", "2i", 0.3792, 0.1479, 0.1885], ["Ir", "1a", 0, 0, 0], ["Br", "2i", 0.0921, 0.3706, 0.8233], ["Br", "2i", 0.1901, 0.7266, 0.6354], ["Br", "2i", 0.2691, 0.0849, 0.4613], ["Br", "2i", 0.3741, 0.4745, 0.2796], ["Br", "2i", 0.447, 0.8188, 0.0853]], "relaxed_in": "r²SCAN+rVV10", "before_relaxation": {"source": "a guess, made by putting other elements into another crystal's structure, and relaxing or resizing it with learned potentials", "space_group": "P-1", "cell": {"a": 7.494, "b": 9.249, "c": 9.301, "alpha": 108.4, "beta": 96.94, "gamma": 105.84}, "sites": [["Sm", "2i", 0.0257, 0.6985, 0.9009], ["Sm", "2i", 0.1297, 0.0503, 0.7561], ["Sm", "2i", 0.3614, 0.1373, 0.1838], ["Ir", "1a", 0, 0, 0], ["Br", "2i", 0.0934, 0.372, 0.8336], ["Br", "2i", 0.2112, 0.7442, 0.6507], ["Br", "2i", 0.247, 0.0816, 0.4546], ["Br", "2i", 0.3545, 0.4571, 0.2812], ["Br", "2i", 0.4511, 0.8225, 0.0794]]}}, "values": {"formation_energy_eV_per_atom": -1.878, "energy_above_hull_meV_per_atom": 0, "band_gap_eV": 0.17, "gap_is_direct": false, "least_direct_gap_eV": 0.26, "density_g_per_cm3": 5.71, "volume_Å3_per_atom": 32.41, "magnetic_order_without_4f_moments": "antiferromagnetic", "kind_of_order_is_decided_in_this_method": false, "net_moment_without_4f_moments_μB_per_formula_unit": 0.0, "formation_energy_with_spin_orbit_eV_per_atom": -1.872, "band_gap_with_spin_orbit_eV": 0.17, "dimensions_of_bonding": 3, "is_polar": false, "nearest_neighbours_Å": {"Sm–Ir": 2.68, "Sm–Br": 2.84}, "neighbours": {"Sm1 and Sm3": "1 Ir at 2.68 to 2.78 Å, 5 Br at 2.84 to 3.07 Å and 4 Sm at 3.77 to 3.97 Å", "Sm2": "1 Ir at 2.76 Å and 5 Br at 2.93 to 3.05 Å", "Ir": "6 Sm (2 at 2.68, 2 at 2.76 and 2 at 2.78 Å) [octahedron]", "Br1, Br2 and Br3": "3 Sm at 2.93 to 3.07 Å", "Br4": "2 Sm at 2.84 and 2.88 Å (82° apart)", "Br5": "4 Sm (1 at 3.02, 2 at 3.05 and 1 at 3.06 Å)"}, "lowest_mixture_of_other_formulas": [{"formula": "Sm2Br5", "space_group": "P2_1/m", "share_of_atoms": 0.412, "formation_energy_eV_per_atom": -2.09, "structure_is_by_analogy": true}, {"formula": "Sm3IrBr3", "space_group": "I4_132", "share_of_atoms": 0.412, "formation_energy_eV_per_atom": -1.614, "structure_is_by_analogy": true}, {"formula": "SmBr2", "space_group": "P6_3/mmc", "share_of_atoms": 0.176, "formation_energy_eV_per_atom": -1.967, "structure_is_by_analogy": true}], "energy_above_that_mixture_meV_per_atom": -5}, "notes_on_the_results": {"notes": ["The hull is built from a list of measured and predicted phases of these elements, in the same method. Most of those were relaxed by a learned potential and then loosely by DFT, which in a few left the potential's cell as it was. Unlike the crystal, the competing phases and elements weren't searched for opposed orders of spins that no one atom holds, which could lower some of them.", "Its only moments lie outside the 4f shells of Sm. The real crystal's order would be set by the 4f moments, which are left out.", "Through its 5 Br, Sm1 shares edges with 2 Sm, and corners with 6 Sm (Sm–Br–Sm 81 to 176°). Through its 5 Br, Sm2 shares edges with 2 Sm, and corners with 7 Sm (Sm–Br–Sm 81 to 176°). Through its 5 Br, Sm3 shares edges with 3 Sm, and corners with 5 Sm (Sm–Br–Sm 81 to 173°). That count leaves out Ir.", "The formation energy is relative to rhombohedral Sm (with weak antiferromagnetic 5d moments in r²SCAN+rVV10; another order or stacking of that metal may lie slightly lower), fcc Ir and solid Br₂.", "Formation energies here have false steps from one lanthanide to the next. The energy above the hull mostly cancels these steps. These calculations overstate the lanthanides' contraction. In our r²SCAN tests against measured cells, insulators' volumes were typically 2% too large with Pr or Nd and 1 to 2% too small with Dy to Tm, against 0.5% too large with Y, La or Lu. Sm's empty 4f level may really lie below the conduction band, and narrow the gap. Sm is really divalent in salts such as its diiodide, but is held trivalent here. So this crystal may really lie above a mixture that holds Sm²⁺.", "The magnetic order is undecided, since the lowest states are too close to rank with confidence. Each spin is spread over several atoms or lies between them. The spin density's absolute value adds up to 1.20 μB per formula unit, and the moments within atomic spheres, without their signs, to 0.38. The state that counts as parallel spins has a net moment of 1.00 μB per formula unit.", "In VASP's r²SCAN, the gap with spin–orbit coupling is 0.17 eV, against 0.17 eV without it. Spin–orbit coupling changes the gap by at most a third, and on average narrows the direct gaps by under a third of the least one, so the bands are taken not to be inverted by it. Its band edges weren't searched for again with spin–orbit coupling, so its gap with that may be too wide.", "In r²SCAN+rVV10, a gap as narrow as this crystal's is often half the real one, or less.", "Another opposed order of its spins, which wasn't relaxed, may lie as low, and would have somewhat different moments and bands."]}, "run_times": {"relaxation_and_ground_state": ["The learned potential PET-OMat, first guess at the structure, which DFT may not use (17 atoms): 9 s on 4 vCPUs (Intel Xeon).", "Our DFT code, r²SCAN+rVV10 single point, 16 runs: from 4 s (17 atoms, 36 k-points, light settings) to 56 s (17 atoms, 180 k-points) on 16 vCPUs, summing to 6.3 min.", "Our DFT code, r²SCAN+rVV10 relaxation, 4 runs (17 atoms): from 25 s (36 k-points, 6 steps) to 4.5 min (80 k-points, spin-polarised, 9 steps) on 16 vCPUs (Intel Xeon), summing to 6.0 min.", "Our DFT code, r²SCAN+rVV10 single point, 36 runs (spin-polarised): from 7 s (17 atoms, 12 k-points, light settings) to 33 min (34 atoms, 48 k-points) on 16 vCPUs (Intel Xeon), summing to 65 min.", "Our DFT code, r²SCAN+rVV10 single point with band energies, 3 runs (34 atoms, 48 k-points, spin-polarised): from 4.2 min (bands at 67 k-points) to 7.4 min (bands at 30 k-points) on 16 vCPUs (Intel Xeon), summing to 16 min."]}}